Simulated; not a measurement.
{"formula": "CsGeBrF2", "space_group": "P2_1/m", "property": "effective masses", "method": {"name": "r²SCAN+rVV10 without spin–orbit coupling or phonons, as the bare bands' conductivity masses, averaged over each edge's carriers at 300 K", "program": "The DFT code and BoltzTraP2 26.3.1", "known_error": "In our tests against HSE06 with spin–orbit coupling, r²SCAN's mean masses were 8% off for the electrons of 12 semiconductors and 13% off for the holes of nine, which were mostly too light."}, "notes": ["A carrier's mass is the harmonic mean over directions.", "The distance to the next band is the least at one k-point, among the states within 0.1 eV of the edge.", "Values are capped at 50 mₑ. A heavier mass is only rough, and the interpolation's noise can make it far too light.", "Coordinates of k are in the reciprocal axes of the conventional cell.", "The remaining notes are on the crystal's structure and ground state.", "The gap of a halide in r²SCAN+rVV10 is typically 25 to 35% too narrow, by our tests."], "structure": {"cell": {"a": 5.824, "b": 6.508, "c": 7.708, "beta": 112.05}, "sites": [["Cs", "2e", 0.1869, 0.25, 0.3459], ["Ge", "2e", 0.3483, 0.25, 0.8883], ["Br", "2e", 0.7682, 0.25, 0.8445], ["F", "4f", 0.2325, 0.048, 0.7123]], "relaxed_in": "r²SCAN+rVV10", "starting_structure": "a calculated one, made by putting other elements into a structure from the Materials Project or the Crystallography Open Database and relaxing it with the learned potential PET-OMat"}, "values": {"electron_mass_mₑ": 0.86, "electron_masses_by_direction_mₑ": {"along a": 0.3, "along b": 9.6, "normal to the ab plane": "over 50"}, "electron_density_of_states_mass_mₑ": 4.3, "effective_density_of_conduction_states_at_300_K_per_cm3": 2.2e+20, "conduction_bottom_at": "zone-boundary point k = (0.5, 0, −0.5)", "distance_to_the_next_conduction_band_eV": 0.0, "hole_mass_mₑ": 1.5, "hole_masses_by_direction_mₑ": {"along a": 0.53, "along b": 12, "normal to the ab plane": 29}, "hole_density_of_states_mass_mₑ": 6.6, "effective_density_of_valence_states_at_300_K_per_cm3": 4.2e+20, "valence_top_at": "near k = (0.5, 0.33, −0.5)", "distance_to_the_next_valence_band_eV": 0.0}, "ground_state": {"method": "r²SCAN+rVV10", "program": "dft", "energy_above_hull_meV_per_atom": 75, "magnetic_order": "none"}, "notes_on_the_results": {"notes": ["Electrons, whose edge lies at the zone-boundary point k = (0.5, 0, −0.5): 0.30 mₑ along a, 9.62 along b and 150 normal to the ab plane, with a harmonic mean of 0.86. Their density-of-states mass, with all bands and valleys, is 4.30 mₑ. At the edge's own wavevector, the next band lies 0.27 eV higher. Among the states within 0.1 eV of the edge, that vertical distance falls to zero."]}, "run_times": {"this_property": ["r²SCAN+rVV10 single point with band energies, 6 runs (10 atoms, 36 k-points): from 7 s (bands at 66 k-points) to 15 s (bands at 260 k-points) on 16 vCPUs (Intel Xeon), summing to 63 s.", "BoltzTraP2, band interpolation and Boltzmann transport (10 atoms, 5 bands, 743 irreducible k-points): 18 s on 4 vCPUs (AMD EPYC).", "Together these used 18 vCPU-minutes."]}}